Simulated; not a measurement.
{"formula": "Ag3ZnGa", "space_group": "C2/m", "property": "electric field gradients and quadrupole couplings", "method": {"name": "r²SCAN", "program": "dft", "known_error": "In our tests on 74 crystals, 83 quadrupole couplings of various elements lay typically 10% from the measured ones, and within 25% four times in five, though small ones can be far off."}, "notes": ["The gradients are for atoms at rest. Vzz is the tensor's principal value of largest size. A coupling is the size of eQVzz/h, for the isotope's tabulated quadrupole moment Q (Stone, IAEA, INDC(NDS)-0833, 2021). A site's number counts its element's sites in the structure's order."], "caution": "Some of these results are doubtful; see the notes after them.", "structure": {"cell": {"a": 8.186, "b": 5.175, "c": 9.201, "beta": 116.5}, "sites": [["Ag", "4i", 0.0659, 0, 0.2798], ["Ag", "4i", 0.2838, 0, 0.7226], ["Ag", "4i", 0.3321, 0, 0.1625], ["Zn", "4g", 0, 0.2494, 0], ["Ga", "4h", 0, 0.2647, 0.5]], "relaxed_in": "r²SCAN", "starting_structure": "a calculated one from the Alexandria database"}, "values": {"sites": {"Ag1": {"Vzz_1e21_V_per_m2": 6.21, "asymmetry": 0.66}, "Ag2": {"Vzz_1e21_V_per_m2": 6.26, "asymmetry": 0.65}, "Ag3": {"Vzz_1e21_V_per_m2": -7.28, "asymmetry": 0.28}, "Zn": {"Vzz_1e21_V_per_m2": 4.33, "asymmetry": 0.1, "isotope": "67Zn", "quadrupole_coupling_size_MHz": 12.8, "highest_NQR_line_MHz": 3.82}, "Ga": {"Vzz_1e21_V_per_m2": 6.72, "asymmetry": 0.65, "Vzz_axis": "along a", "isotope": "69Ga", "quadrupole_coupling_size_MHz": 27.8, "highest_NQR_line_MHz": 14.8}}}, "ground_state": {"method": "r²SCAN", "program": "dft", "energy_above_hull_meV_per_atom": 85, "magnetic_order": "none"}, "notes_on_the_results": {"notes": ["By Löwdin's projections, Ga's p orbital along the axis of Vzz holds 0.76 electrons, and the two across it 0.88 each on average. These counts move charge from anions to cations, so they compare only between sites with like neighbours, and to about 0.03 electron. In our tests an imbalance of under 0.2 electron followed the gradient poorly.", "At Ag1, Ag2, Ag3 and Zn, a coarser mesh of k-points may change the gradient by up to a quarter, or by 0.04 × 10²¹ V/m² where it is small.", "The remaining notes are on the crystal's structure and ground state.", "The crystal's relaxation moved far from the starting structure.", "The crystal's structure is within 0.1 Å of space group Fmmm."]}, "run_times": {"this_property": ["r²SCAN single point with electric field gradients, 2 runs (10 atoms): 33 s (1,183 k-points) and 69 s (2,601 k-points) on 16 vCPUs (Intel Xeon).", "r²SCAN single point (10 atoms, 480 k-points): 25 s on 16 vCPUs (Intel Xeon).", "Together these used 34 vCPU-minutes."]}}